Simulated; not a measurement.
{"formula": "Mg2TiSiN4", "space_group": "Pmn2_1", "property": "lattice thermal conductivity", "of": {"temperature_K": 600}, "method": {"name": "the phonons' Boltzmann equation with three-phonon, four-phonon and isotope scattering, and wave-like tunnelling between branches, on forces from r²SCAN", "program": "The DFT code, phono3py 4.13 and FourPhonon 1.3, with our own scripts for the force constants", "known_error": "In our test of r²SCAN near 300 K on 44 crystals that are bonded in three dimensions, it lay typically 13% above single crystals' measured values and 50% above polycrystals', and one in ten was off by a factor of 2."}, "notes": ["The conductivity is a mean over directions, for the perfect lattice as it is at 0 K, whether or not that survives to this temperature.", "The force constants were fitted to the forces in 86 randomly displaced supercells, with Born charges found by perturbation theory with r²SCAN.", "The strongest bonds set the cubic forces' share, which says little of a loosely held atom.", "The carriers' medians are weighted by the heat that each mode carries, and that of the free path needn't be the product of the other two. These medians follow whichever modes still carry the heat, so more scattering can raise them.", "Branches are counted from the lowest at each wavevector.", "The phonons' mesh has 441 wavevectors, and a listed mode's share of the heat is that of all its equivalent wavevectors together. The modes nearest Γ also stand for the longer waves that the mesh misses, so their shares, and those of the lowest frequencies, depend on the mesh.", "Tunnelling between branches is in the conductivity, and is left out of the shares of the heat and of the medians.", "The crystal is taken as perfectly ordered, and any mixing of its elements on one kind of site, as in a solid solution, would usually lower the conductivity, and greatly if their masses differ widely.", "An element's sites are numbered in the order in which the structure lists them.", "Wavevectors q are in the reciprocal axes of the conventional cell.", "The remaining notes are on the crystal's structure and ground state.", "The gap in r²SCAN is typically 20 to 30% too narrow, by our tests."], "values": {"conductivity_W_per_m_K": 22, "conductivity_by_axis_W_per_m_K": {"a": 23, "b": 18, "c": 24}, "isotopically_pure_conductivity_W_per_m_K": 22, "conductivity_in_100_nm_grains_W_per_m_K": 13, "conductivity_by_axis_within_one_100_nm_grain_W_per_m_K": {"a": 15, "b": 11, "c": 15}, "frequency_below_which_heat_is_carried_in_100_nm_grains_cm-1": {"50%": 149, "90%": 332}, "percent_of_heat_by_the_lowest_three_branches_in_100_nm_grains": 60, "lattice_thermal_diffusivity_mm2_per_s": 6.8, "isochoric_heat_capacity_MJ_per_m3_K": 3.2, "heat_carriers": {"median_free_path_nm": 56, "median_speed_km_per_s": 4.8, "median_lifetime_ps": 11, "percent_of_heat_capacity_that_carries_half_the_heat": 1.2}, "frequency_below_which_heat_is_carried_cm-1": {"50%": 113, "90%": 281}, "percent_of_heat_by_frequency_cm-1": {"0 to 50": 10, "50 to 100": 34, "100 to 150": 23, "150 to 200": 12, "200 to 250": 7, "250 to 300": 5, "300 to 350": 3, "350 to 400": 2, "over 400": 3}, "percent_of_heat_by_branch": {"1": 27, "2": 29, "3": 19, "4": 3, "5": 3, "6": 2, "7 to 48": 18}, "modes_that_carry_the_most_heat": [{"branch": 2, "at": "q = (1/7, 1/7, 1/9)", "equivalent_wavevectors": 8, "frequency_cm-1": 69, "speed_km_per_s": 5.2, "lifetime_ps": 30, "percent_of_heat": 2.3}, {"branch": 3, "at": "q = (1/7, 0, 1/9)", "equivalent_wavevectors": 4, "frequency_cm-1": 95, "speed_km_per_s": 9.1, "lifetime_ps": 17, "percent_of_heat": 2.0}, {"branch": 2, "at": "q = (0, 1/7, 0)", "equivalent_wavevectors": 2, "frequency_cm-1": 44, "speed_km_per_s": 5.3, "lifetime_ps": 72, "percent_of_heat": 2.0}, {"branch": 1, "at": "q = (0, 0, 1/9)", "equivalent_wavevectors": 2, "frequency_cm-1": 38, "speed_km_per_s": 5.2, "lifetime_ps": 89, "percent_of_heat": 2.0}, {"branch": 3, "at": "q = (1/7, 1/7, 1/9)", "equivalent_wavevectors": 8, "frequency_cm-1": 120, "speed_km_per_s": 8.5, "lifetime_ps": 9.4, "percent_of_heat": 1.9}, {"branch": 3, "at": "q = (1/7, 0, 0)", "equivalent_wavevectors": 2, "frequency_cm-1": 70, "speed_km_per_s": 9.3, "lifetime_ps": 25, "percent_of_heat": 1.9}, {"branch": 3, "at": "q = (0, 1/7, 0)", "equivalent_wavevectors": 2, "frequency_cm-1": 78, "speed_km_per_s": 9.1, "lifetime_ps": 22, "percent_of_heat": 1.8}, {"branch": 1, "at": "q = (1/7, 1/7, 0)", "equivalent_wavevectors": 4, "frequency_cm-1": 57, "speed_km_per_s": 5.1, "lifetime_ps": 45, "percent_of_heat": 1.8}], "heat_capacity_weighted_anharmonic_linewidth_percent_of_frequency": 1.1, "cubic_forces_at_classical_thermal_displacements_percent_of_harmonic": 19, "four_phonon_percent_of_heat_carrying_phonons_scattering": 5, "tunnelling_percent_of_conductivity": 3}, "structure": {"cell": {"a": 6.384, "b": 5.692, "c": 5.049}, "sites": [["Mg", "4b", 0.2486, 0.1701, 0], ["Ti", "2a", 0, 0.3459, 0.4935], ["Si", "2a", 0, 0.6657, 0.9881], ["N", "2a", 0, 0.3798, 0.1181], ["N", "2a", 0, 0.6489, 0.6422], ["N", "4b", 0.2336, 0.8111, 0.0807]], "relaxed_in": "r²SCAN", "starting_structure": "a calculated one from the Alexandria database"}, "ground_state": {"method": "r²SCAN", "program": "dft", "energy_above_hull_meV_per_atom": 94, "magnetic_order": "none"}, "notes_on_the_results": {"notes": ["The conductivity would be 5% higher without four-phonon scattering, and 1% lower in the relaxation-time approximation.", "Our own correction for the longest sound waves, which phono3py's mesh samples poorly, gives 13% of the conductivity.", "The grains' walls are taken to scatter every phonon. The conductivity in grains includes 0.61 W/(m K) of tunnelling, which was calculated again with the walls' scattering added to the modes' widths. The values by axis within one grain include tunnelling.", "By the fitted force constants, the lowest optical mode at Γ is 185 cm⁻¹, moving the atoms mostly along a, with 34% of its kinetic energy on Ti, 28% on N (19% on N3), 25% on Mg and 13% on Si; and the lowest mode of the waves that double the cell, at q = (0, 1/2, 0), is 88 cm⁻¹, moving the atoms mostly along a, with 31% of its kinetic energy on N (16% on N3), 30% on Ti, 23% on Mg and 16% on Si. A mode can be low because its atoms are heavy, so these shares needn't show which atom is held most loosely.", "A separate calculation of its harmonic spectrum, by frozen waves, found no imaginary mode at its own wavevectors."]}, "run_times": {"this_property": ["Drawing of randomly displaced supercells: 2 s on 4 vCPUs (Intel Xeon).", "r²SCAN single point, 24 runs: from 11 s (48 atoms, 6 k-points) to 30 s (48 atoms, 2×2×2 k-mesh) on 4 vCPUs, summing to 7.9 min.", "r²SCAN single point, 66 runs: from 4 s (64 atoms, 2×2×2 k-mesh) to 36 s (80 atoms, 9 k-points) on 16 vCPUs, summing to 12 min.", "r²SCAN DFPT permittivity and Born charges with their ground state (16 atoms, 48 k-points, further k-points of its own for the field's response): 7 s on 16 vCPUs (AMD EPYC).", "phono3py and FourPhonon, phonon Boltzmann transport with three-phonon scattering and randomly sampled four-phonon processes, after a fit of force constants to given forces (16 atoms, 441 three-phonon q-points): 4.3 min on 16 vCPUs (AMD EPYC).", "Together these used 4.9 vCPU-hours."]}}